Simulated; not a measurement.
{"series": "Core levels after adsorption of SiH2(NHtBu)2 on monoclinic ZrO₂(-111)", "what_changes": "how the surface is ended", "about": "These values are gathered from the members' own records, and the series may have further members that aren't given here. A pair of members is compared in the methods that have both. The methods disagree on it if two put it in opposite orders, each by more than any stated margin, and it's otherwise too close to tell if one is within that margin. Signs are counted likewise. A percentage is null where the mean size is within the margin. Agreement between methods doesn't show that they're right.", "quantities": [{"quantity": "Si 2p3/2 binding energy from the clean face's vacuum level, in eV", "methods_and_checks": ["Plane-wave PAW DFT in VASP 6.6.1, as the difference of total energies with and without a core hole, corrected on a surface for the hole's periodic images. Each functional takes the same structure, which r²SCAN+rVV10 in our DFT code relaxed, mostly from a learned potential's proposal. Each element's binding energies are tied to one measured line, so the functionals' agreement on their size shows little, and it's their changes between members that test them. The runs have a frozen core, and on our test molecules r²SCAN's 2p shifts of Al, Si, P and S were on average 6 to 7% larger than all-electron PySCF's, by up to 0.6 eV, and some metals' were off by as large a share or more. A small shift whose initial- and final-state parts nearly cancel can be off by a larger one. A member with unlike atoms of an element gives the sort that its note names. Unless the quantity names an element, that atom can be of another element from one member to the next, as the one that binds comes first. Outside metals each face has its own zero, its vacuum level, so a change of binding energy between faces includes that of their potentials, and spectra wouldn't show it as it stands. Members can differ in their site and coverage, and their own records have the known errors."], "members": [{"member": "bare monoclinic ZrO₂(-111)", "note": "2p3/2 of Si in SiH2(NHtBu)2, bonded to 2 H and 2 N, and to O of the surface; its sort is unchecked against measurements", "r²SCAN": 106.55, "HSE06": 106.64, "PBEsol": 106.43}, {"member": "hydroxylated monoclinic ZrO₂(-111), with 4.5 bridging OH per nm²", "note": "2p3/2 of Si in SiH2(NHtBu)2, bonded to 2 H and 2 N, and to O of the surface; its sort is unchecked against measurements", "r²SCAN": 105.89, "HSE06": 105.97, "PBEsol": 105.78}], "agreement": {"margin": 0.1, "all methods": {"on_each_member's_sign": {"agree": 2, "disagree": 0}, "on_each_pair's_order": {"agree": 1, "disagree": 0}}, "HSE06 against r²SCAN": {"on_each_member's_sign": {"agree": 2, "disagree": 0}, "on_each_pair's_order": {"agree": 1, "disagree": 0}, "mean_difference": 0.085, "mean_absolute_difference_as_percent_of_the_mean_size": 0.1, "mean_absolute_difference_in_changes_between_members_as_percent_of_their_mean_size": 1.5}, "PBEsol against r²SCAN": {"on_each_member's_sign": {"agree": 2, "disagree": 0}, "on_each_pair's_order": {"agree": 1, "disagree": 0}, "mean_difference": -0.115, "mean_absolute_difference_as_percent_of_the_mean_size": 0.1, "mean_absolute_difference_in_changes_between_members_as_percent_of_their_mean_size": 1.5}}}, {"quantity": "shift from free SiH2(NHtBu)2's Si bonded to 2 H and 2 N, in eV", "methods_and_checks": ["Plane-wave PAW DFT in VASP 6.6.1, as the difference of total energies with and without a core hole, corrected on a surface for the hole's periodic images. Each functional takes the same structure, which r²SCAN+rVV10 in our DFT code relaxed, mostly from a learned potential's proposal. Each element's binding energies are tied to one measured line, so the functionals' agreement on their size shows little, and it's their changes between members that test them. The runs have a frozen core, and on our test molecules r²SCAN's 2p shifts of Al, Si, P and S were on average 6 to 7% larger than all-electron PySCF's, by up to 0.6 eV, and some metals' were off by as large a share or more. A small shift whose initial- and final-state parts nearly cancel can be off by a larger one. A member with unlike atoms of an element gives the sort that its note names. Unless the quantity names an element, that atom can be of another element from one member to the next, as the one that binds comes first. Outside metals each face has its own zero, its vacuum level, so a change of binding energy between faces includes that of their potentials, and spectra wouldn't show it as it stands. Members can differ in their site and coverage, and their own records have the known errors."], "members": [{"member": "bare monoclinic ZrO₂(-111)", "note": "2p3/2 of Si in SiH2(NHtBu)2, bonded to 2 H and 2 N, and to O of the surface; counted from free SiH2(NHtBu)2's Si bonded to 2 H and 2 N; its sort is unchecked against measurements", "r²SCAN": 0.28, "HSE06": 0.34, "PBEsol": 0.22}, {"member": "hydroxylated monoclinic ZrO₂(-111), with 4.5 bridging OH per nm²", "note": "2p3/2 of Si in SiH2(NHtBu)2, bonded to 2 H and 2 N, and to O of the surface; counted from free SiH2(NHtBu)2's Si bonded to 2 H and 2 N; its sort is unchecked against measurements", "r²SCAN": -0.38, "HSE06": -0.34, "PBEsol": -0.44}], "agreement": {"margin": 0.1, "all methods": {"on_each_member's_sign": {"agree": 2, "disagree": 0}, "on_each_pair's_order": {"agree": 1, "disagree": 0}}, "HSE06 against r²SCAN": {"on_each_member's_sign": {"agree": 2, "disagree": 0}, "on_each_pair's_order": {"agree": 1, "disagree": 0}, "mean_difference": 0.05, "mean_absolute_difference_as_percent_of_the_mean_size": 15.2, "mean_absolute_difference_in_changes_between_members_as_percent_of_their_mean_size": 3.0}, "PBEsol against r²SCAN": {"on_each_member's_sign": {"agree": 2, "disagree": 0}, "on_each_pair's_order": {"agree": 1, "disagree": 0}, "mean_difference": -0.06, "mean_absolute_difference_as_percent_of_the_mean_size": 18.2, "mean_absolute_difference_in_changes_between_members_as_percent_of_their_mean_size": 0.0}}}, {"quantity": "N 1s binding energy from the clean face's vacuum level, in eV", "methods_and_checks": ["Plane-wave PAW DFT in VASP 6.6.1, as the difference of total energies with and without a core hole, corrected on a surface for the hole's periodic images. Each functional takes the same structure, which r²SCAN+rVV10 in our DFT code relaxed, mostly from a learned potential's proposal. Each element's binding energies are tied to one measured line, so the functionals' agreement on their size shows little, and it's their changes between members that test them. The runs have a frozen core, and on our test molecules r²SCAN's 2p shifts of Al, Si, P and S were on average 6 to 7% larger than all-electron PySCF's, by up to 0.6 eV, and some metals' were off by as large a share or more. A small shift whose initial- and final-state parts nearly cancel can be off by a larger one. A member with unlike atoms of an element gives the sort that its note names. Unless the quantity names an element, that atom can be of another element from one member to the next, as the one that binds comes first. Outside metals each face has its own zero, its vacuum level, so a change of binding energy between faces includes that of their potentials, and spectra wouldn't show it as it stands. Members can differ in their site and coverage, and their own records have the known errors."], "members": [{"member": "bare monoclinic ZrO₂(-111)", "note": "1s of N in SiH2(NHtBu)2, bonded to H, C and Si, and to Zr of the surface; the mean of 1 at 403.14 and 1 at 403.56 in r²SCAN; its sort is unchecked against measurements", "r²SCAN": 403.35, "HSE06": 403.44, "PBEsol": 403.46}, {"member": "hydroxylated monoclinic ZrO₂(-111), with 4.5 bridging OH per nm²", "note": "1s of N in SiH2(NHtBu)2, bonded to H, C and Si, and to Zr of the surface; its sort is unchecked against measurements", "r²SCAN": 402.99, "HSE06": 403.06, "PBEsol": 403.09}], "agreement": {"margin": 0.1, "all methods": {"on_each_member's_sign": {"agree": 2, "disagree": 0}, "on_each_pair's_order": {"agree": 1, "disagree": 0}}, "HSE06 against r²SCAN": {"on_each_member's_sign": {"agree": 2, "disagree": 0}, "on_each_pair's_order": {"agree": 1, "disagree": 0}, "mean_difference": 0.08, "mean_absolute_difference_as_percent_of_the_mean_size": 0.0, "mean_absolute_difference_in_changes_between_members_as_percent_of_their_mean_size": 5.6}, "PBEsol against r²SCAN": {"on_each_member's_sign": {"agree": 2, "disagree": 0}, "on_each_pair's_order": {"agree": 1, "disagree": 0}, "mean_difference": 0.105, "mean_absolute_difference_as_percent_of_the_mean_size": 0.0, "mean_absolute_difference_in_changes_between_members_as_percent_of_their_mean_size": 2.8}}}, {"quantity": "shift from free SiH2(NHtBu)2's N bonded to H, C and Si, in eV", "methods_and_checks": ["Plane-wave PAW DFT in VASP 6.6.1, as the difference of total energies with and without a core hole, corrected on a surface for the hole's periodic images. Each functional takes the same structure, which r²SCAN+rVV10 in our DFT code relaxed, mostly from a learned potential's proposal. Each element's binding energies are tied to one measured line, so the functionals' agreement on their size shows little, and it's their changes between members that test them. The runs have a frozen core, and on our test molecules r²SCAN's 2p shifts of Al, Si, P and S were on average 6 to 7% larger than all-electron PySCF's, by up to 0.6 eV, and some metals' were off by as large a share or more. A small shift whose initial- and final-state parts nearly cancel can be off by a larger one. A member with unlike atoms of an element gives the sort that its note names. Unless the quantity names an element, that atom can be of another element from one member to the next, as the one that binds comes first. Outside metals each face has its own zero, its vacuum level, so a change of binding energy between faces includes that of their potentials, and spectra wouldn't show it as it stands. Members can differ in their site and coverage, and their own records have the known errors."], "members": [{"member": "bare monoclinic ZrO₂(-111)", "note": "1s of N in SiH2(NHtBu)2, bonded to H, C and Si, and to Zr of the surface; the mean of 1 at -0.40 and 1 at -0.01 in r²SCAN; counted from free SiH2(NHtBu)2's N bonded to H, C and Si; its sort is unchecked against measurements", "r²SCAN": -0.21, "HSE06": -0.12, "PBEsol": -0.2}, {"member": "hydroxylated monoclinic ZrO₂(-111), with 4.5 bridging OH per nm²", "note": "1s of N in SiH2(NHtBu)2, bonded to H, C and Si, and to Zr of the surface; counted from free SiH2(NHtBu)2's N bonded to H, C and Si; its sort is unchecked against measurements", "r²SCAN": -0.55, "HSE06": -0.48, "PBEsol": -0.56}], "agreement": {"margin": 0.1, "all methods": {"on_each_member's_sign": {"agree": 2, "disagree": 0}, "on_each_pair's_order": {"agree": 1, "disagree": 0}}, "HSE06 against r²SCAN": {"on_each_member's_sign": {"agree": 2, "disagree": 0}, "on_each_pair's_order": {"agree": 1, "disagree": 0}, "mean_difference": 0.08, "mean_absolute_difference_as_percent_of_the_mean_size": 21.1, "mean_absolute_difference_in_changes_between_members_as_percent_of_their_mean_size": 5.9}, "PBEsol against r²SCAN": {"on_each_member's_sign": {"agree": 2, "disagree": 0}, "on_each_pair's_order": {"agree": 1, "disagree": 0}, "mean_difference": 0.0, "mean_absolute_difference_as_percent_of_the_mean_size": 2.6, "mean_absolute_difference_in_changes_between_members_as_percent_of_their_mean_size": 5.9}}}, {"quantity": "C 1s binding energy from the clean face's vacuum level, in eV", "methods_and_checks": ["Plane-wave PAW DFT in VASP 6.6.1, as the difference of total energies with and without a core hole, corrected on a surface for the hole's periodic images. Each functional takes the same structure, which r²SCAN+rVV10 in our DFT code relaxed, mostly from a learned potential's proposal. Each element's binding energies are tied to one measured line, so the functionals' agreement on their size shows little, and it's their changes between members that test them. The runs have a frozen core, and on our test molecules r²SCAN's 2p shifts of Al, Si, P and S were on average 6 to 7% larger than all-electron PySCF's, by up to 0.6 eV, and some metals' were off by as large a share or more. A small shift whose initial- and final-state parts nearly cancel can be off by a larger one. A member with unlike atoms of an element gives the sort that its note names. Unless the quantity names an element, that atom can be of another element from one member to the next, as the one that binds comes first. Outside metals each face has its own zero, its vacuum level, so a change of binding energy between faces includes that of their potentials, and spectra wouldn't show it as it stands. Members can differ in their site and coverage, and their own records have the known errors."], "members": [{"member": "bare monoclinic ZrO₂(-111)", "note": "1s of C in SiH2(NHtBu)2, bonded to N and 3 C; its sort is unchecked against measurements", "r²SCAN": 291.02, "HSE06": 291.13, "PBEsol": 291.11}, {"member": "hydroxylated monoclinic ZrO₂(-111), with 4.5 bridging OH per nm²", "note": "1s of C in SiH2(NHtBu)2, bonded to N and 3 C; its sort is unchecked against measurements", "r²SCAN": 290.62, "HSE06": 290.69, "PBEsol": 290.73}], "agreement": {"margin": 0.1, "all methods": {"on_each_member's_sign": {"agree": 2, "disagree": 0}, "on_each_pair's_order": {"agree": 1, "disagree": 0}}, "HSE06 against r²SCAN": {"on_each_member's_sign": {"agree": 2, "disagree": 0}, "on_each_pair's_order": {"agree": 1, "disagree": 0}, "mean_difference": 0.09, "mean_absolute_difference_as_percent_of_the_mean_size": 0.0, "mean_absolute_difference_in_changes_between_members_as_percent_of_their_mean_size": 10.0}, "PBEsol against r²SCAN": {"on_each_member's_sign": {"agree": 2, "disagree": 0}, "on_each_pair's_order": {"agree": 1, "disagree": 0}, "mean_difference": 0.1, "mean_absolute_difference_as_percent_of_the_mean_size": 0.0, "mean_absolute_difference_in_changes_between_members_as_percent_of_their_mean_size": 5.0}}}, {"quantity": "shift from free SiH2(NHtBu)2's C bonded to N and 3 C, in eV", "methods_and_checks": ["Plane-wave PAW DFT in VASP 6.6.1, as the difference of total energies with and without a core hole, corrected on a surface for the hole's periodic images. Each functional takes the same structure, which r²SCAN+rVV10 in our DFT code relaxed, mostly from a learned potential's proposal. Each element's binding energies are tied to one measured line, so the functionals' agreement on their size shows little, and it's their changes between members that test them. The runs have a frozen core, and on our test molecules r²SCAN's 2p shifts of Al, Si, P and S were on average 6 to 7% larger than all-electron PySCF's, by up to 0.6 eV, and some metals' were off by as large a share or more. A small shift whose initial- and final-state parts nearly cancel can be off by a larger one. A member with unlike atoms of an element gives the sort that its note names. Unless the quantity names an element, that atom can be of another element from one member to the next, as the one that binds comes first. Outside metals each face has its own zero, its vacuum level, so a change of binding energy between faces includes that of their potentials, and spectra wouldn't show it as it stands. Members can differ in their site and coverage, and their own records have the known errors."], "members": [{"member": "bare monoclinic ZrO₂(-111)", "note": "1s of C in SiH2(NHtBu)2, bonded to N and 3 C; counted from free SiH2(NHtBu)2's C bonded to N and 3 C; its sort is unchecked against measurements", "r²SCAN": -0.38, "HSE06": -0.34, "PBEsol": -0.4}, {"member": "hydroxylated monoclinic ZrO₂(-111), with 4.5 bridging OH per nm²", "note": "1s of C in SiH2(NHtBu)2, bonded to N and 3 C; counted from free SiH2(NHtBu)2's C bonded to N and 3 C; its sort is unchecked against measurements", "r²SCAN": -0.79, "HSE06": -0.78, "PBEsol": -0.78}], "agreement": {"margin": 0.1, "all methods": {"on_each_member's_sign": {"agree": 2, "disagree": 0}, "on_each_pair's_order": {"agree": 1, "disagree": 0}}, "HSE06 against r²SCAN": {"on_each_member's_sign": {"agree": 2, "disagree": 0}, "on_each_pair's_order": {"agree": 1, "disagree": 0}, "mean_difference": 0.025, "mean_absolute_difference_as_percent_of_the_mean_size": 4.3, "mean_absolute_difference_in_changes_between_members_as_percent_of_their_mean_size": 7.3}, "PBEsol against r²SCAN": {"on_each_member's_sign": {"agree": 2, "disagree": 0}, "on_each_pair's_order": {"agree": 1, "disagree": 0}, "mean_difference": -0.005, "mean_absolute_difference_as_percent_of_the_mean_size": 2.6, "mean_absolute_difference_in_changes_between_members_as_percent_of_their_mean_size": 7.3}}}, {"quantity": "shift from free SiH2(NHtBu)2's C bonded to 3 H and C, in eV", "methods_and_checks": ["Plane-wave PAW DFT in VASP 6.6.1, as the difference of total energies with and without a core hole, corrected on a surface for the hole's periodic images. Each functional takes the same structure, which r²SCAN+rVV10 in our DFT code relaxed, mostly from a learned potential's proposal. Each element's binding energies are tied to one measured line, so the functionals' agreement on their size shows little, and it's their changes between members that test them. The runs have a frozen core, and on our test molecules r²SCAN's 2p shifts of Al, Si, P and S were on average 6 to 7% larger than all-electron PySCF's, by up to 0.6 eV, and some metals' were off by as large a share or more. A small shift whose initial- and final-state parts nearly cancel can be off by a larger one. A member with unlike atoms of an element gives the sort that its note names. Unless the quantity names an element, that atom can be of another element from one member to the next, as the one that binds comes first. Outside metals each face has its own zero, its vacuum level, so a change of binding energy between faces includes that of their potentials, and spectra wouldn't show it as it stands. Members can differ in their site and coverage, and their own records have the known errors."], "members": [{"member": "bare monoclinic ZrO₂(-111)", "note": "1s of C in SiH2(NHtBu)2, bonded to 3 H and C; counted from free SiH2(NHtBu)2's C bonded to 3 H and C; its sort is unchecked against measurements", "r²SCAN": -0.35, "HSE06": -0.32, "PBEsol": -0.36}, {"member": "hydroxylated monoclinic ZrO₂(-111), with 4.5 bridging OH per nm²", "note": "1s of C in SiH2(NHtBu)2, bonded to 3 H and C; counted from free SiH2(NHtBu)2's C bonded to 3 H and C; its sort is unchecked against measurements", "r²SCAN": -0.83, "HSE06": -0.82, "PBEsol": -0.84}], "agreement": {"margin": 0.1, "all methods": {"on_each_member's_sign": {"agree": 2, "disagree": 0}, "on_each_pair's_order": {"agree": 1, "disagree": 0}}, "HSE06 against r²SCAN": {"on_each_member's_sign": {"agree": 2, "disagree": 0}, "on_each_pair's_order": {"agree": 1, "disagree": 0}, "mean_difference": 0.02, "mean_absolute_difference_as_percent_of_the_mean_size": 3.4, "mean_absolute_difference_in_changes_between_members_as_percent_of_their_mean_size": 4.2}, "PBEsol against r²SCAN": {"on_each_member's_sign": {"agree": 2, "disagree": 0}, "on_each_pair's_order": {"agree": 1, "disagree": 0}, "mean_difference": -0.01, "mean_absolute_difference_as_percent_of_the_mean_size": 1.7, "mean_absolute_difference_in_changes_between_members_as_percent_of_their_mean_size": 0.0}}}, {"quantity": "shift from the substrate's own line, of a surface atom that the species has changed, in eV", "methods_and_checks": ["Plane-wave PAW DFT in VASP 6.6.1, as the difference of total energies with and without a core hole, corrected on a surface for the hole's periodic images. Each functional takes the same structure, which r²SCAN+rVV10 in our DFT code relaxed, mostly from a learned potential's proposal. Each element's binding energies are tied to one measured line, so the functionals' agreement on their size shows little, and it's their changes between members that test them. The runs have a frozen core, and on our test molecules r²SCAN's 2p shifts of Al, Si, P and S were on average 6 to 7% larger than all-electron PySCF's, by up to 0.6 eV, and some metals' were off by as large a share or more. A small shift whose initial- and final-state parts nearly cancel can be off by a larger one. A member with unlike atoms of an element gives the sort that its note names. Unless the quantity names an element, that atom can be of another element from one member to the next, as the one that binds comes first. Outside metals each face has its own zero, its vacuum level, so a change of binding energy between faces includes that of their potentials, and spectra wouldn't show it as it stands. Members can differ in their site and coverage, and their own records have the known errors."], "members": [{"member": "bare monoclinic ZrO₂(-111)", "note": "3d5/2 of surface Zr bonded to 6 O, and to N of the species; its sort is unchecked against measurements", "r²SCAN": -0.07, "HSE06": -0.06, "PBEsol": -0.08}, {"member": "hydroxylated monoclinic ZrO₂(-111), with 4.5 bridging OH per nm²", "note": "3d5/2 of surface Zr bonded to 6 O, and to N of the species; its sort is unchecked against measurements", "r²SCAN": -0.19, "HSE06": -0.19, "PBEsol": -0.17}], "agreement": {"margin": 0.1, "all methods": {"on_each_member's_sign": {"agree": 1, "disagree": 0, "too_close_to_tell": 1}, "on_each_pair's_order": {"agree": 0, "disagree": 0, "too_close_to_tell": 1}}, "HSE06 against r²SCAN": {"on_each_member's_sign": {"agree": 1, "disagree": 0, "too_close_to_tell": 1}, "on_each_pair's_order": {"agree": 1, "disagree": 0}, "mean_difference": 0.005, "mean_absolute_difference_as_percent_of_the_mean_size": 3.8, "mean_absolute_difference_in_changes_between_members_as_percent_of_their_mean_size": 8.3}, "PBEsol against r²SCAN": {"on_each_member's_sign": {"agree": 1, "disagree": 0, "too_close_to_tell": 1}, "on_each_pair's_order": {"agree": 0, "disagree": 0, "too_close_to_tell": 1}, "mean_difference": 0.005, "mean_absolute_difference_as_percent_of_the_mean_size": 11.5, "mean_absolute_difference_in_changes_between_members_as_percent_of_their_mean_size": 25.0}}}]}